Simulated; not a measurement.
{"material": "amorphous SiO₂/largely crystalline HfO₂ with an oxide layer of 50% Mg and 50% Po, at 10.9×10¹⁴ cations/cm²", "family": "thinner and thicker dipole layers between amorphous silica and largely crystalline hafnia", "design": {"dopant": "Mg", "codopant": "Po", "share": 50, "cations": 12}, "added_cations_1e14_per_cm2": {"Mg": 5.44, "Po": 5.44}, "method": "Learned potentials made this structure. NEP89 quenched the two films, and PET-MAD relaxed them, and then, with every mass set to 25 u, melted the middle of the stack at 5000 K, held it at 3200 K for 4.5 ps, cooled it to 1400 K in 9 ps and then to 100 K, and relaxed it. r²SCAN at 500 eV (PAW, Γ point, dipole correction) then relaxed it for up to 12 steps, towards 0.12 eV/Å. Atoms tagged 0 stayed where the potentials put them, and those tagged 2 moved as one body. The undoped stacks' and crystalline oxides' values were calculated beforehand in the DFT code, with the same PAW files. A threshold shift is the vacuum step of a blank, which is the same stack with a layer of HfO₂, less this stack's. The blank's layer has as many cations as this one. What HSE06 adds to the blank is taken from a blank with eight. No cell was tested for whether bonds still join the silica to the hafnia.", "check_against_measurements": "At this dose the method failed its check. With La, Al and Y, mean shifts from the blank were 0.37 V off, where predicting no shift gives 0.29, though the three came out in the measured order. From the stack with no layer, which wasn't the check's zero, they were 0.20 V off. The measured values were interpolated or scaled from other doses, and the other elements and quantities are unchecked at this one. Measured with Mg alone, in other stacks: −0.2 V (Ritzenthaler et al., ICICDT 2015) and −0.5 V (Sato et al., VLSI Symposium 2008), both at unknown doses. No measured shift was compared for Po.", "limits": "There is no silicon channel, gate metal or fixed charge, and the layer was put at the interface by hand. The potentials have no explicit long-range electrostatics. PET-MAD's energies favour large dipoles more than r²SCAN's do, so it probably exaggerates differences between layers. The slab's free faces can set its gap. The melt's height is fixed by an assumed volume for each oxide, which the added thickness mostly repeats.", "note": "This is one small glass. Its step scatters from glass to glass by 0.6 to 1.2 V, depending on the layer, so only the mean of many is a prediction. A state's shares are as the DFT code divides it among the atoms, and another division would give other shares.", "zero_of_the_shifts": "The blank only adds HfO₂ to HfO₂, which should shift nothing, yet its vacuum step lies 0.41 ± 0.05 V from that of the stack with no layer, for an unknown cause. So the zero of these shifts is unsure by about that much, and those from the blank were mostly more negative than the measured ones.", "threshold_shift_of_all_cells_V": {"mean": -0.661, "standard_error": 0.072, "cells": 127, "mean_from_the_stack_with_no_layer": -0.252}, "r2SCAN": {"vacuum_step_hafnia_less_silica_eV": -1.35, "slab_gap_eV": 3.139, "highest_filled_state_shares": {"O": 0.95, "Si": 0.04, "Hf": 0.0, "Po": 0.0, "Mg": 0.01}, "lowest_empty_state_shares": {"O": 0.48, "Si": 0.02, "Hf": 0.01, "Po": 0.47, "Mg": 0.01}, "threshold_shift_V": 0.65, "largest_force_left_eV_per_angstrom": 0.037, "dopants": {"Mg": {"effective_coordination_number": 4.29, "oxygen_bond_angstrom": 2.041, "share_of_its_oxygens_on_Si": 0.43, "share_of_its_oxygens_on_Hf": 0.33}, "Po": {"effective_coordination_number": 3.64, "oxygen_bond_angstrom": 2.077, "share_of_its_oxygens_on_Si": 0.29, "share_of_its_oxygens_on_Hf": 0.58}}, "Si_O_Si_bridges": 40, "oxygens_on_one_Si": 16, "O_O_bonds": 0}, "structure_from_the_learned_potentials": {"cell_angstrom": [10.5, 10.5, 30.0], "elements": "O O O O O O Si Si O Si Si O Si Si O O O Si O O O O O Si O Si O O O O O O Si O O Si Si Si O Si O O O O Si O O O Si O O Si Si Si O Si O O O Si O Si O O O Si O O O Si O O O Hf O Hf O O Hf O O O O O Hf Hf O O O O O O Hf O Hf O O O O Hf O O O O O O Hf Hf Hf Hf O O Hf O O O Hf Hf O O O Hf O O O Hf Hf Hf O Hf O O O Hf Hf O O Hf O O O O O Hf O Po O Mg O Po O O O O O O O Mg Mg O O O Mg Mg Mg O Po O Po Po O O O Po", "tags": "010010110101110000001111100001100101110110010101000011100010001111111111211221122212122212112112111122211112121122222122212122222121121112112111111111111111111111111111111111", "positions_angstrom": [[6.141, 8.973, 7.375], [0.515, 3.572, 12.823], [9.391, 1.949, 9.135], [10.166, 5.298, 6.329], [0.985, 7.715, 9.874], [6.963, 2.756, 8.487], [8.318, 3.223, 9.318], [7.314, 6.601, 18.412], [1.742, 6.793, 5.557], [4.434, 10.268, 10.544], [8.683, 5.002, 6.935], [8.645, 0.08, 11.158], [7.107, 9.472, 14.662], [4.285, 4.644, 13.63], [5.403, 3.307, 6.529], [3.148, 7.397, 7.733], [1.824, 9.548, 8.058], [3.17, 6.574, 6.329], [3.683, 3.306, 8.507], [4.172, 9.455, 9.124], [6.0, 10.05, 10.957], [7.267, 10.335, 13.292], [9.478, 6.67, 11.248], [3.902, 2.92, 10.077], [4.301, 6.615, 10.621], [0.199, 6.823, 6.079], [8.494, 9.266, 6.651], [4.538, 7.1, 5.6], [6.724, 8.22, 5.079], [4.317, 1.373, 10.26], [8.469, 8.584, 14.902], [7.877, 6.436, 6.713], [0.592, 8.653, 8.645], [2.509, 3.058, 10.929], [10.077, 9.801, 9.128], [9.022, 0.414, 9.574], [0.588, 6.771, 11.117], [7.335, 9.751, 11.763], [7.638, 0.006, 8.889], [7.914, 6.585, 11.668], [8.055, 2.998, 13.812], [3.407, 5.007, 6.58], [8.854, 4.558, 8.508], [1.13, 5.261, 10.892], [5.357, 8.448, 6.018], [7.769, 5.583, 12.952], [4.016, 9.436, 6.36], [7.655, 7.42, 17.05], [8.147, 7.855, 5.869], [7.968, 3.675, 6.249], [6.979, 1.038, 6.542], [7.304, 10.127, 7.362], [8.991, 8.044, 16.34], [5.336, 5.585, 10.045], [3.393, 8.082, 14.224], [4.506, 4.257, 7.496], [0.11, 7.644, 7.481], [5.345, 5.358, 8.409], [7.533, 8.151, 11.898], [3.329, 9.028, 7.808], [9.567, 7.525, 5.101], [6.842, 2.643, 6.877], [8.106, 3.326, 10.87], [4.867, 6.189, 13.535], [3.551, 9.71, 11.796], [4.807, 7.312, 14.725], [5.038, 4.014, 10.584], [1.452, 7.439, 12.32], [6.873, 5.927, 10.588], [1.74, 4.13, 11.864], [5.88, 8.468, 14.442], [9.986, 6.785, 16.153], [10.401, 3.674, 24.919], [3.382, 9.388, 19.306], [1.411, 1.131, 13.692], [10.399, 10.364, 23.393], [5.15, 9.246, 23.106], [6.023, 7.344, 19.056], [4.996, 6.237, 20.537], [5.149, 6.524, 22.907], [5.15, 3.994, 23.097], [6.898, 3.675, 24.916], [5.283, 9.653, 19.977], [8.649, 9.249, 23.1], [4.988, 1.231, 20.632], [6.899, 5.113, 23.387], [10.402, 6.48, 24.858], [10.397, 1.231, 24.87], [5.336, 3.009, 19.707], [1.648, 9.244, 23.102], [3.326, 10.352, 21.275], [3.365, 5.188, 21.231], [1.649, 7.772, 24.49], [6.958, 0.504, 21.209], [3.234, 3.651, 19.479], [8.65, 3.999, 23.104], [0.937, 1.491, 16.778], [0.299, 8.039, 21.275], [6.779, 5.49, 21.197], [4.984, 4.796, 16.831], [5.157, 1.273, 22.909], [8.649, 6.526, 22.904], [3.396, 8.92, 24.921], [8.008, 3.274, 20.424], [3.363, 7.609, 20.292], [1.396, 10.014, 19.322], [7.118, 2.91, 18.365], [1.649, 2.525, 24.495], [8.738, 5.153, 20.503], [5.149, 7.773, 24.493], [0.783, 7.425, 18.915], [6.139, 1.061, 18.535], [10.402, 5.111, 23.387], [3.4, 6.477, 24.862], [1.654, 6.521, 22.904], [10.398, 8.921, 24.917], [3.399, 10.358, 23.392], [0.726, 5.775, 17.639], [6.899, 6.481, 24.861], [6.9, 8.922, 24.919], [8.65, 1.279, 22.909], [1.784, 1.155, 20.718], [1.651, 3.992, 23.1], [8.486, 2.994, 16.726], [3.401, 3.672, 24.918], [3.4, 5.11, 23.388], [8.649, 7.776, 24.489], [5.151, 2.527, 24.491], [3.402, 1.23, 24.862], [8.6, 1.448, 20.843], [1.646, 1.272, 22.912], [1.855, 5.177, 19.18], [0.026, 5.214, 21.302], [6.9, 10.364, 23.394], [10.286, 2.755, 17.913], [10.335, 0.404, 21.205], [2.145, 6.633, 16.524], [8.65, 2.526, 24.496], [1.202, 9.177, 14.903], [3.286, 2.474, 21.152], [6.904, 1.232, 24.87], [1.152, 2.598, 19.483], [8.55, 6.888, 19.43], [1.625, 6.502, 20.753], [9.689, 4.596, 18.723], [8.435, 4.725, 14.876], [5.247, 3.507, 13.17], [3.398, 7.715, 11.874], [3.47, 1.018, 19.097], [6.359, 9.558, 18.183], [4.45, 5.237, 18.818], [5.839, 2.909, 16.823], [8.85, 1.504, 18.808], [4.445, 9.527, 17.518], [3.477, 1.024, 15.515], [6.999, 5.032, 18.214], [2.813, 4.778, 12.896], [7.651, 1.755, 15.374], [6.859, 3.77, 12.205], [3.291, 3.229, 17.387], [4.846, 6.745, 16.204], [3.834, 4.416, 15.191], [0.134, 10.448, 15.892], [4.427, 1.414, 17.278], [2.797, 10.198, 13.948], [9.651, 9.254, 17.161], [10.084, 1.677, 12.978], [6.638, 5.09, 15.49], [10.13, 8.945, 19.64], [2.229, 2.646, 15.546], [6.858, 10.498, 15.891], [0.614, 4.087, 16.57], [9.426, 1.0, 14.77], [1.466, 7.215, 14.683]]}, "structure_after_r2SCAN": {"cell_angstrom": [10.5, 10.5, 30.0], "elements": "O O O O O O Si Si O Si Si O Si Si O O O Si O O O O O Si O Si O O O O O O Si O O Si Si Si O Si O O O O Si O O O Si O O Si Si Si O Si O O O Si O Si O O O Si O O O Si O O O Hf O Hf O O Hf O O O O O Hf Hf O O O O O O Hf O Hf O O O O Hf O O O O O O Hf Hf Hf Hf O O Hf O O O Hf Hf O O O Hf O O O Hf Hf Hf O Hf O O O Hf Hf O O Hf O O O O O Hf O Po O Mg O Po O O O O O O O Mg Mg O O O Mg Mg Mg O Po O Po Po O O O Po", "tags": "010010110101110000001111100001100101110110010101000011100010001111111111211221122212122212112112111122211112121122222122212122222121121112112111111111111111111111111111111111", "positions_angstrom": [[6.141, 8.973, 7.375], [0.532, 3.652, 12.852], [9.391, 1.949, 9.135], [10.166, 5.298, 6.329], [1.046, 7.733, 9.86], [6.963, 2.756, 8.487], [8.32, 3.224, 9.31], [7.314, 6.684, 18.269], [1.742, 6.793, 5.557], [4.422, 10.296, 10.521], [8.683, 5.002, 6.935], [8.647, 0.108, 11.145], [7.106, 9.524, 14.598], [4.3, 4.697, 13.551], [5.403, 3.307, 6.529], [3.148, 7.397, 7.733], [1.824, 9.548, 8.058], [3.17, 6.574, 6.329], [3.683, 3.306, 8.507], [4.172, 9.455, 9.124], [5.986, 10.099, 10.928], [7.226, 10.411, 13.242], [9.452, 6.755, 11.129], [3.885, 2.946, 10.079], [4.274, 6.64, 10.592], [0.199, 6.823, 6.079], [8.494, 9.266, 6.651], [4.538, 7.1, 5.6], [6.724, 8.22, 5.079], [4.283, 1.396, 10.256], [8.481, 8.639, 14.769], [7.877, 6.436, 6.713], [0.592, 8.653, 8.645], [2.486, 3.09, 10.925], [10.077, 9.801, 9.128], [9.024, 0.417, 9.558], [0.563, 6.79, 11.066], [7.319, 9.798, 11.728], [7.638, 0.006, 8.889], [7.909, 6.641, 11.617], [8.067, 3.074, 13.739], [3.407, 5.007, 6.58], [8.854, 4.558, 8.508], [1.078, 5.273, 10.853], [5.357, 8.448, 6.018], [7.84, 5.655, 12.909], [4.016, 9.436, 6.36], [7.604, 7.545, 16.915], [8.147, 7.855, 5.869], [7.968, 3.675, 6.249], [6.979, 1.038, 6.542], [7.304, 10.127, 7.362], [8.979, 8.103, 16.221], [5.315, 5.608, 10.032], [3.392, 8.076, 14.104], [4.506, 4.257, 7.496], [0.11, 7.644, 7.481], [5.345, 5.358, 8.409], [7.515, 8.203, 11.863], [3.329, 9.028, 7.808], [9.567, 7.525, 5.101], [6.842, 2.643, 6.877], [8.123, 3.341, 10.864], [4.922, 6.222, 13.463], [3.537, 9.741, 11.776], [4.814, 7.352, 14.644], [5.019, 4.041, 10.578], [1.409, 7.437, 12.29], [6.848, 5.956, 10.574], [1.728, 4.183, 11.844], [5.868, 8.533, 14.392], [9.934, 6.811, 16.058], [10.453, 3.776, 24.782], [3.452, 9.472, 19.175], [1.423, 1.199, 13.557], [10.452, 10.466, 23.256], [5.202, 9.348, 22.969], [6.047, 7.434, 18.939], [5.03, 6.333, 20.415], [5.201, 6.626, 22.77], [5.202, 4.096, 22.96], [6.95, 3.777, 24.779], [5.342, 9.737, 19.882], [8.702, 9.351, 22.964], [5.05, 1.321, 20.512], [6.952, 5.215, 23.25], [10.454, 6.582, 24.722], [10.45, 1.333, 24.733], [5.392, 3.096, 19.567], [1.701, 9.346, 22.965], [3.374, 10.445, 21.136], [3.408, 5.278, 21.096], [1.701, 7.874, 24.353], [7.031, 0.603, 21.057], [3.281, 3.74, 19.352], [8.703, 4.101, 22.968], [0.98, 1.54, 16.661], [0.343, 8.137, 21.156], [6.826, 5.596, 21.049], [5.023, 4.837, 16.718], [5.209, 1.375, 22.772], [8.702, 6.629, 22.767], [3.449, 9.022, 24.784], [8.052, 3.372, 20.294], [3.397, 7.7, 20.161], [1.458, 10.074, 19.202], [7.163, 2.985, 18.259], [1.702, 2.627, 24.358], [8.774, 5.26, 20.37], [5.201, 7.875, 24.356], [0.79, 7.493, 18.795], [6.221, 1.133, 18.43], [10.454, 5.213, 23.25], [3.452, 6.58, 24.726], [1.706, 6.624, 22.768], [10.45, 9.024, 24.78], [3.452, 10.46, 23.255], [0.751, 5.861, 17.529], [6.951, 6.583, 24.724], [6.952, 9.024, 24.782], [8.703, 1.381, 22.772], [1.841, 1.237, 20.591], [1.704, 4.094, 22.964], [8.544, 3.096, 16.586], [3.453, 3.774, 24.781], [3.453, 5.212, 23.251], [8.701, 7.879, 24.352], [5.203, 2.629, 24.354], [3.454, 1.332, 24.725], [8.662, 1.559, 20.728], [1.698, 1.374, 22.775], [1.894, 5.255, 19.045], [0.066, 5.308, 21.158], [6.952, 10.467, 23.257], [10.35, 2.835, 17.789], [10.386, 0.495, 21.059], [2.148, 6.753, 16.421], [8.702, 2.628, 24.359], [1.236, 9.268, 14.803], [3.342, 2.557, 21.012], [6.956, 1.334, 24.733], [1.22, 2.667, 19.333], [8.577, 6.967, 19.253], [1.662, 6.592, 20.626], [9.724, 4.658, 18.592], [8.463, 4.746, 14.829], [5.244, 3.533, 13.114], [3.369, 7.738, 11.834], [3.542, 1.084, 18.96], [6.425, 9.642, 18.12], [4.499, 5.314, 18.693], [5.912, 2.935, 16.673], [8.904, 1.604, 18.678], [4.55, 9.612, 17.394], [3.547, 1.078, 15.373], [7.025, 5.115, 18.053], [2.83, 4.869, 12.818], [7.61, 1.836, 15.294], [6.873, 3.853, 12.173], [3.366, 3.271, 17.277], [4.848, 6.783, 16.122], [3.824, 4.473, 15.102], [0.139, 10.51, 15.798], [4.506, 1.437, 17.139], [2.831, 10.278, 13.804], [9.66, 9.298, 17.043], [10.096, 1.758, 12.915], [6.665, 5.14, 15.38], [10.204, 9.039, 19.532], [2.292, 2.679, 15.459], [6.907, 10.538, 15.843], [0.688, 4.164, 16.44], [9.432, 1.077, 14.676], [1.462, 7.319, 14.602]]}, "run_times": ["melt and quench of 2 cells with the learned potential PET-MAD, 64 runs (174 atoms): 2,159 to 5,844 s each on 4 vCPUs (AMD EPYC, Intel Xeon).", "r²SCAN relaxation, 128 runs (174 atoms): 508 to 2,954 s each on 16 vCPUs (AMD EPYC, Intel Xeon).", "HSE06 single point, 4 runs (174 atoms): 959 to 1,443 s each on 16 vCPUs (AMD EPYC)."]}